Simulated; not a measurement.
{"material": "amorphous SiO₂/largely crystalline HfO₂ with an oxide layer of 75% Sn and 25% Al", "family": "dipole layers between amorphous silica and largely crystalline hafnia", "design": {"dopant": "Sn", "codopant": "Al", "share": 25}, "added_cations_1e14_per_cm2": {"Al": 1.81, "Sn": 5.44}, "method": "Learned potentials made this structure. NEP89 quenched the two films, and PET-MAD relaxed them, and then, with every mass set to 25 u, melted the middle of the stack at 5000 K, held it at 3200 K for 4.5 ps, cooled it to 1400 K in 9 ps and then to 100 K, and relaxed it. r²SCAN at 500 eV (PAW, Γ point, dipole correction) then relaxed it for up to 12 steps, towards 0.12 eV/Å. Atoms tagged 0 stayed where the potentials put them, and those tagged 2 moved as one body. The undoped stacks' and crystalline oxides' values were calculated beforehand in the DFT code, with the same PAW files. A threshold shift is the vacuum step of a blank, which is the same stack with a layer of HfO₂, less this stack's.", "check_against_measurements": "This method missed its check: for six elements, differences between mean shifts were 0.32 V off, where 0.25 was allowed and predicting no change gives 0.44. That supports a large change's direction, and not its size. The other quantities are unchecked. Measured with Al alone, in other stacks: +40 mV for each 10¹⁴/cm² (Suarez-Segovia et al., IEEE Electron Device Letters), and +0.12 V for 0.56 nm of its oxide (Zheng et al., IEEE Transactions on Electron Devices, 2022). No measured shift was compared for Sn.", "limits": "There is no silicon channel, gate metal or fixed charge, and the layer was put at the interface by hand. The potentials have no explicit long-range electrostatics. PET-MAD's energies favour large dipoles more than r²SCAN's do, so it probably exaggerates differences between layers. The slab's free faces can set its gap. The melt's height is fixed by an assumed volume for each oxide, which the added thickness mostly repeats.", "note": "This is one small glass. Its step scatters from glass to glass by 0.6 to 1.2 V, depending on the layer, so only the mean of many is a prediction. A state's shares are as the DFT code divides it among the atoms, and another division would give other shares.", "zero_of_the_shifts": "The blank only adds HfO₂ to HfO₂, which should shift nothing, yet its vacuum step lies 0.26 ± 0.05 V from that of the stack with no layer, for an unknown cause. So the zero of these shifts is unsure by about that much, and those from the blank were mostly more negative than the measured ones.", "threshold_shift_of_all_cells_V": {"mean": 0.015, "standard_error": 0.067, "cells": 117, "mean_from_the_stack_with_no_layer": 0.282}, "r2SCAN": {"vacuum_step_hafnia_less_silica_eV": -1.203, "slab_gap_eV": 1.887, "highest_filled_state_shares": {"Si": 0.0, "O": 0.93, "Hf": 0.05, "Al": 0.0, "Sn": 0.02}, "lowest_empty_state_shares": {"Si": 0.03, "O": 0.53, "Hf": 0.01, "Al": 0.0, "Sn": 0.43}, "threshold_shift_V": -0.341, "largest_force_left_eV_per_angstrom": 1.009, "dopants": {"Al": {"effective_coordination_number": 3.89, "oxygen_bond_angstrom": 1.766, "share_of_its_oxygens_on_Si": 0.25, "share_of_its_oxygens_on_Hf": 0.25}, "Sn": {"effective_coordination_number": 4.5, "oxygen_bond_angstrom": 2.015, "share_of_its_oxygens_on_Si": 0.29, "share_of_its_oxygens_on_Hf": 0.54}}, "Si_O_Si_bridges": 42, "oxygens_on_one_Si": 12, "O_O_bonds": 0}, "structure_from_the_learned_potentials": {"cell_angstrom": [10.5, 10.5, 29.0], "elements": "Si O Si Si Si O O O O Si O O Si O O O O O Si O O Si O O Si Si O Si O Si O O O O Si O O Si O Si O O O Si Si O Si Si Si O Si O O O Si O O O O O O O O Si O O O O O Si O O Hf O Hf O O O O O O Hf O O O Hf Hf O Hf O O Hf Hf Hf O O Hf O Hf O O Hf Hf Hf O Hf O O O Hf O O Hf Hf Hf O O O O O O Hf O O Hf O O O O O O O O O O Hf O O Hf Hf O O O O O O O O O O O O O Al Sn O Sn O Sn O Al Sn O Sn Sn O O", "tags": "00001001110001000001110011011001110110111000011011000011100110111100100022121212221221212222211121112112212222112212212112211122222111111211111111111111111111111111111", "positions_angstrom": [[8.664, 9.329, 6.179], [10.185, 8.838, 6.118], [7.684, 6.596, 6.032], [7.259, 2.282, 8.458], [7.885, 8.637, 11.579], [2.057, 10.131, 6.1], [5.978, 1.662, 7.665], [0.38, 5.055, 9.82], [4.126, 7.64, 11.867], [2.79, 2.372, 9.061], [9.453, 3.037, 5.186], [3.985, 9.291, 7.576], [4.941, 5.082, 6.206], [9.874, 9.943, 9.367], [10.035, 4.465, 7.435], [1.264, 8.725, 8.164], [8.048, 9.364, 7.699], [1.68, 3.224, 8.232], [7.469, 8.053, 8.499], [8.736, 3.484, 17.799], [3.536, 7.346, 9.355], [8.962, 2.889, 16.214], [6.226, 5.941, 5.689], [8.746, 0.332, 5.569], [5.223, 4.4, 9.172], [3.815, 6.522, 10.738], [8.416, 2.32, 7.343], [9.116, 0.531, 10.318], [4.14, 3.215, 9.262], [5.539, 1.998, 6.119], [4.389, 0.881, 5.848], [0.527, 7.653, 10.409], [8.442, 10.146, 11.478], [7.917, 1.391, 9.64], [3.386, 0.126, 6.89], [2.304, 2.01, 10.547], [0.164, 6.026, 12.376], [2.026, 5.938, 6.053], [10.187, 9.649, 14.378], [4.888, 9.082, 11.743], [6.706, 3.697, 9.08], [6.88, 1.986, 5.196], [7.811, 8.13, 5.431], [4.512, 8.522, 8.877], [0.859, 4.606, 8.349], [10.301, 1.438, 10.933], [1.338, 0.939, 11.288], [1.22, 8.806, 6.543], [0.864, 6.134, 10.942], [5.001, 5.434, 10.417], [9.922, 4.499, 5.806], [8.8, 5.603, 5.41], [1.813, 5.718, 7.654], [5.887, 7.891, 8.358], [9.66, 5.816, 16.37], [2.448, 5.782, 11.115], [6.389, 8.654, 12.11], [4.932, 5.23, 7.809], [3.539, 5.602, 5.587], [1.651, 10.003, 10.537], [3.443, 1.308, 17.774], [0.9, 5.006, 5.289], [4.793, 9.503, 10.154], [0.715, 9.059, 9.624], [7.925, 8.001, 10.058], [8.61, 7.871, 12.803], [4.967, 3.49, 5.895], [1.839, 7.519, 5.8], [5.249, 1.253, 15.591], [8.409, 1.913, 5.772], [7.998, 6.759, 7.647], [3.024, 1.074, 8.133], [6.202, 5.23, 22.289], [7.314, 3.481, 21.998], [4.231, 0.322, 19.574], [10.035, 10.478, 21.801], [0.68, 1.711, 20.24], [7.644, 1.732, 23.812], [2.12, 0.009, 15.573], [4.836, 1.728, 23.764], [10.034, 3.474, 21.796], [3.538, 10.478, 23.387], [1.552, 0.808, 12.844], [2.066, 10.477, 21.995], [7.315, 10.483, 21.999], [9.912, 6.83, 19.682], [0.95, 1.728, 22.278], [3.35, 5.287, 19.958], [0.952, 8.728, 22.28], [2.394, 8.729, 23.81], [2.393, 1.73, 23.803], [8.79, 3.478, 23.385], [0.952, 5.227, 22.278], [10.088, 3.343, 19.563], [0.397, 0.242, 17.919], [6.087, 3.283, 18.174], [6.203, 8.732, 22.287], [6.017, 8.479, 20.109], [7.275, 5.141, 18.544], [5.702, 6.726, 18.033], [4.786, 10.481, 21.804], [4.335, 7.169, 19.674], [4.284, 6.107, 16.445], [8.789, 10.48, 23.387], [7.646, 5.229, 23.814], [2.008, 5.177, 18.279], [10.088, 1.729, 23.757], [4.836, 5.229, 23.763], [2.064, 6.978, 21.996], [6.2, 1.731, 22.288], [2.356, 5.545, 16.025], [8.024, 5.856, 16.65], [3.538, 6.977, 23.388], [3.536, 3.478, 23.387], [10.074, 0.064, 19.645], [10.033, 6.977, 21.797], [4.836, 8.728, 23.76], [0.278, 8.638, 20.073], [2.393, 5.228, 23.809], [8.154, 7.198, 18.899], [0.043, 6.232, 17.703], [8.792, 6.978, 23.388], [7.646, 8.734, 23.814], [8.749, 1.786, 19.788], [4.535, 3.561, 19.734], [0.759, 5.252, 20.047], [4.785, 6.978, 21.804], [10.088, 5.226, 23.753], [4.785, 3.478, 21.805], [2.065, 3.48, 21.992], [10.088, 8.723, 23.756], [3.778, 4.198, 17.81], [8.758, 4.979, 19.85], [2.518, 2.768, 15.679], [1.765, 8.406, 13.496], [8.691, 10.464, 15.416], [6.004, 5.139, 20.15], [7.314, 6.982, 22.004], [6.894, 8.691, 18.311], [7.211, 1.495, 18.569], [3.474, 8.977, 19.728], [1.045, 3.355, 18.114], [5.906, 1.706, 20.182], [3.389, 2.017, 20.173], [7.715, 8.764, 16.157], [9.652, 6.886, 15.134], [5.33, 7.331, 15.368], [5.846, 2.954, 13.174], [10.118, 4.341, 15.848], [5.188, 4.393, 15.594], [8.28, 9.995, 18.836], [7.853, 3.307, 15.142], [7.476, 0.257, 13.991], [1.463, 10.064, 14.083], [10.472, 7.699, 13.489], [8.005, 1.373, 16.717], [7.287, 7.121, 15.016], [10.144, 1.801, 15.736], [4.374, 2.706, 16.528], [3.135, 6.903, 17.987], [6.524, 4.088, 14.342], [5.723, 1.101, 13.718], [7.048, 5.662, 13.799], [1.545, 4.238, 14.594], [1.543, 1.382, 16.824], [5.806, 10.469, 18.237], [4.548, 10.339, 12.699]]}, "structure_after_r2SCAN": {"cell_angstrom": [10.5, 10.5, 29.0], "elements": "Si O Si Si Si O O O O Si O O Si O O O O O Si O O Si O O Si Si O Si O Si O O O O Si O O Si O Si O O O Si Si O Si Si Si O Si O O O Si O O O O O O O O Si O O O O O Si O O Hf O Hf O O O O O O Hf O O O Hf Hf O Hf O O Hf Hf Hf O O Hf O Hf O O Hf Hf Hf O Hf O O O Hf O O Hf Hf Hf O O O O O O Hf O O Hf O O O O O O O O O O Hf O O Hf Hf O O O O O O O O O O O O O Al Sn O Sn O Sn O Al Sn O Sn Sn O O", "tags": "00001001110001000001110011011001110110111000011011000011100110111100100022121212221221212222211121112112212222112212212112211122222111111211111111111111111111111111111", "positions_angstrom": [[8.664, 9.329, 6.179], [10.185, 8.838, 6.118], [7.684, 6.596, 6.032], [7.259, 2.282, 8.458], [7.901, 8.621, 11.529], [2.057, 10.131, 6.1], [5.978, 1.662, 7.665], [0.418, 4.993, 9.859], [4.184, 7.596, 11.907], [2.801, 2.379, 9.045], [9.453, 3.037, 5.186], [3.985, 9.291, 7.576], [4.941, 5.082, 6.206], [9.821, 9.743, 9.493], [10.035, 4.465, 7.435], [1.264, 8.725, 8.164], [8.048, 9.364, 7.699], [1.68, 3.224, 8.232], [7.469, 8.053, 8.499], [8.015, 3.727, 17.117], [3.525, 7.362, 9.399], [8.028, 2.811, 15.736], [6.226, 5.941, 5.689], [8.746, 0.332, 5.569], [5.239, 4.392, 9.159], [3.881, 6.506, 10.745], [8.416, 2.32, 7.343], [9.065, 0.459, 10.294], [4.142, 3.223, 9.267], [5.539, 1.998, 6.119], [4.389, 0.881, 5.848], [0.649, 7.548, 10.504], [8.275, 10.188, 11.469], [7.902, 1.338, 9.598], [3.386, 0.126, 6.89], [2.288, 2.012, 10.524], [0.325, 5.728, 12.488], [2.026, 5.938, 6.053], [9.909, 9.7, 14.276], [4.956, 9.032, 11.792], [6.722, 3.692, 9.091], [6.88, 1.986, 5.196], [7.811, 8.13, 5.431], [4.512, 8.522, 8.877], [0.859, 4.606, 8.349], [10.274, 1.395, 10.806], [1.307, 0.925, 11.203], [1.22, 8.806, 6.543], [0.971, 6.028, 10.968], [5.063, 5.442, 10.402], [9.922, 4.499, 5.806], [8.8, 5.603, 5.41], [1.813, 5.718, 7.654], [5.887, 7.891, 8.358], [8.766, 5.851, 15.898], [2.544, 5.704, 11.165], [6.467, 8.559, 12.36], [4.932, 5.23, 7.809], [3.539, 5.602, 5.587], [1.666, 9.975, 10.51], [2.641, 1.993, 17.348], [0.9, 5.006, 5.289], [4.938, 9.414, 10.197], [0.737, 8.963, 9.659], [7.809, 7.988, 10.05], [8.924, 7.671, 12.314], [4.967, 3.49, 5.895], [1.839, 7.519, 5.8], [4.664, 1.49, 15.247], [8.409, 1.913, 5.772], [7.998, 6.759, 7.647], [3.024, 1.074, 8.133], [5.134, 5.06, 21.696], [6.245, 3.31, 21.405], [3.228, 0.005, 19.199], [8.967, 10.308, 21.208], [-0.445, 1.565, 19.586], [6.576, 1.561, 23.219], [1.611, 0.289, 15.573], [3.767, 1.558, 23.171], [8.966, 3.303, 21.204], [2.469, 10.307, 22.794], [1.42, 0.868, 12.774], [0.997, 10.307, 21.402], [6.247, 10.312, 21.406], [8.795, 6.732, 19.15], [-0.118, 1.557, 21.685], [2.291, 5.05, 19.41], [-0.116, 8.558, 21.687], [1.325, 8.558, 23.217], [1.324, 1.56, 23.211], [7.721, 3.308, 22.792], [-0.116, 5.056, 21.686], [8.992, 3.261, 19.026], [-0.826, 0.284, 17.175], [5.128, 3.234, 17.514], [5.134, 8.562, 21.694], [4.915, 8.412, 19.487], [6.2, 5.076, 18.008], [4.659, 6.598, 17.559], [3.718, 10.31, 21.211], [3.325, 7.025, 19.176], [3.341, 6.285, 15.891], [7.721, 10.31, 22.794], [6.578, 5.059, 23.222], [1.026, 5.201, 17.897], [9.019, 1.558, 23.164], [3.768, 5.059, 23.17], [0.996, 6.808, 21.404], [5.131, 1.561, 21.695], [1.494, 6.111, 14.935], [7.132, 5.902, 16.033], [2.47, 6.807, 22.796], [2.467, 3.308, 22.794], [8.908, -0.027, 19.038], [8.964, 6.806, 21.204], [3.768, 8.557, 23.167], [-0.877, 8.556, 19.424], [1.324, 5.057, 23.216], [7.063, 7.124, 18.335], [-0.889, 6.141, 17.272], [7.724, 6.808, 22.795], [6.578, 8.564, 23.221], [7.606, 1.758, 19.028], [3.4, 3.237, 19.079], [-0.322, 5.128, 19.525], [3.716, 6.808, 21.211], [9.019, 5.056, 23.161], [3.716, 3.308, 21.212], [0.996, 3.309, 21.399], [9.02, 8.553, 23.163], [2.817, 4.522, 16.98], [7.657, 4.884, 19.325], [1.616, 3.023, 14.886], [1.625, 8.564, 13.49], [8.363, 10.422, 15.345], [4.903, 4.944, 19.543], [6.246, 6.811, 21.411], [5.777, 8.527, 17.565], [5.987, 1.266, 17.89], [2.328, 8.742, 19.304], [0.151, 3.34, 17.607], [4.832, 1.569, 19.55], [2.296, 1.638, 19.706], [7.076, 8.829, 15.729], [8.982, 7.116, 14.915], [4.718, 7.647, 15.279], [5.265, 3.026, 12.689], [9.434, 4.6, 15.067], [4.366, 4.659, 14.916], [7.125, 9.92, 18.19], [7.043, 3.387, 14.626], [7.232, 0.415, 13.831], [1.171, 10.21, 14.026], [10.398, 7.751, 13.633], [7.286, 1.43, 16.298], [6.542, 7.323, 14.495], [9.408, 2.018, 15.24], [3.572, 2.975, 15.861], [2.078, 6.885, 17.436], [5.799, 4.299, 13.787], [5.531, 1.306, 13.522], [6.348, 5.869, 13.264], [0.673, 4.531, 14.178], [0.649, 1.66, 16.5], [4.616, 10.24, 17.599], [4.521, 10.299, 12.66]]}, "run_times": ["melt and quench of 2 cells with the learned potential PET-MAD, 64 runs (167 atoms): 3,048 to 6,376 s each on 4 vCPUs (AMD EPYC, Intel Xeon).", "r²SCAN relaxation, 128 runs (167 atoms): 121 to 1,069 s each on 16 vCPUs (AMD EPYC, Intel Xeon).", "HSE06 single point, 2 runs (167 atoms): 649 to 962 s each on 16 vCPUs (Intel Xeon)."]}